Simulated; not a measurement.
{"formula": "YCrPaO6", "space_group": "P312", "property": "Bader charges", "method": {"name": "r²SCAN, with Bader's analysis of the density", "program": "our DFT code", "known_error": "In our tests on over 100 crystals, our DFT code's and VASP's mean charges of an element differed by 0.01 e in the median, and by about 0.3 e at most, in perchlorates, where our DFT code's match a calculation with all the electrons."}, "notes": ["A Bader charge is not an oxidation state: in a salt it's usually smaller, and in an alloy it also counts how the atoms share the space.", "Our own script averages the atoms' charges, and gives any maximum of the density on a bond between two like atoms of a non-metal or metalloid to those atoms.", "The values leave out spin–orbit coupling.", "The remaining notes are on the crystal's structure and ground state.", "Few compounds of Pa have been made, so a missing competing phase is likelier than usual.", "r²SCAN can choose the wrong magnetic order, or give one to a crystal that really has none."], "caution": "The crystal's structure or ground state is in some doubt; see the notes after the results.", "structure": {"cell": {"a": 5.302, "c": 4.755}, "sites": [["Y", "1a", 0, 0, 0], ["Cr", "1c", "1/3", "2/3", 0], ["Pa", "1f", "2/3", "1/3", 0.5], ["O", "6l", 0.0248, 0.3763, 0.2325]], "relaxed_in": "r²SCAN", "starting_structure": "a calculated one from the Alexandria database"}, "values": {"mean_charges_e": {"Y": 2.23, "Cr": 2.06, "Pa": 3.02, "O": -1.22}, "mean_basin_volumes_Å3": {"Y": 12.1, "Cr": 6.9, "Pa": 16.1, "O": 13.4}}, "ground_state": {"method": "r²SCAN", "program": "our DFT code", "energy_above_hull_meV_per_atom": 238, "magnetic_order": "antiferromagnetic"}, "notes_on_the_results": {"notes": ["The remaining notes are on the crystal's structure and ground state.", "Without a U, the gap in r²SCAN of a compound with moments on an open d shell can be several times too narrow."]}, "run_times": {"this_property": ["Our DFT code, r²SCAN single point with Bader charges (18 atoms, 600 k-points, spin-polarised): 32 s on 16 vCPUs (Intel Xeon)."]}}